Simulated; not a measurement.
{"formula": "Mg2Pd3O8", "space_group": "C2/m", "property": "effective masses", "method": {"name": "r²SCAN without spin–orbit coupling or phonons, as the bare bands' conductivity masses, averaged over each edge's carriers at 300 K", "program": "The DFT code and BoltzTraP2 26.3.1", "known_error": "We have no test on the edges of a gap that may lie between d levels, whose masses depend strongly on the functional."}, "notes": ["A carrier's mass is the harmonic mean over directions.", "The distance to the next band is the least at one k-point, among the states within 0.1 eV of the edge.", "Coordinates of k are in the reciprocal axes of the conventional cell.", "The remaining notes are on the crystal's structure and ground state.", "In our tests on compounds of Rh, Ir, Pd, Pt or Au with oxygen or a halogen, the gap in r²SCAN was typically 30 to 50% narrower than HSE06's, which may itself be too wide."], "caution": "Some of these results are doubtful; see the notes after them.", "values": {"electron_mass_mₑ": 1.3, "electron_masses_by_direction_mₑ": {"at 14° from [101]": 0.89, "along b": 1.5, "at 21° from [10−1]": 1.7}, "electron_density_of_states_mass_mₑ": 3.5, "effective_density_of_conduction_states_at_300_K_per_cm3": 1.6e+20, "conduction_bottom_at": "near k = (0.28, 0.45, 0.3)", "distance_to_the_next_conduction_band_eV": 0.21, "hole_mass_mₑ": 3.0, "hole_masses_by_direction_mₑ": {"at 5° from c": 1.9, "at 5° from the normal to the bc plane": 3.9, "along b": 4.3}, "hole_density_of_states_mass_mₑ": 3.1, "effective_density_of_valence_states_at_300_K_per_cm3": 1.4e+20, "valence_top_at": "zone-boundary point k = (1, 0, 0)", "distance_to_the_next_valence_band_eV": 0.15}, "structure": {"cell": {"a": 9.783, "b": 5.93, "c": 5.168, "beta": 101.35}, "sites": [["Mg", "4i", 0.294, 0, 0.9124], ["Pd", "2a", 0, 0, 0], ["Pd", "4h", 0, 0.252, 0.5], ["O", "4i", 0.1061, 0, 0.3696], ["O", "4i", 0.3928, 0, 0.6151], ["O", "8j", 0.122, 0.228, 0.8628]], "relaxed_in": "r²SCAN", "starting_structure": "a calculated one from the Alexandria database"}, "ground_state": {"method": "r²SCAN", "program": "dft", "energy_above_hull_meV_per_atom": 32, "magnetic_order": "none"}, "notes_on_the_results": {"notes": ["HSE06 puts the conduction bottom near k = (0.51, 0, −0.38), so the electrons' masses may differ from these.", "The gap of these bands, 1.38 eV, is well under HSE06's with spin–orbit coupling, 2.72, so their edges may be other states than the real ones, or have other shapes."]}, "run_times": {"this_property": ["r²SCAN single point with band energies, 5 runs (13 atoms, 72 k-points): from 9 s (bands at 116 k-points) to 13 s (bands at 320 k-points) on 16 vCPUs (AMD EPYC), summing to 57 s.", "r²SCAN single point with band energies (13 atoms, 72 k-points, bands at 1 k-point): 8 s on 4 vCPUs (AMD EPYC).", "BoltzTraP2, band interpolation and Boltzmann transport (13 atoms, 5 bands, 630 irreducible k-points): 11 s on 4 vCPUs (AMD EPYC).", "Together these used 16 vCPU-minutes."]}}